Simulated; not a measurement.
{"material": "amorphous SiO₂/largely crystalline HfO₂ with an oxide layer of 50% Mg and 50% Y", "family": "dipole layers between amorphous silica and largely crystalline hafnia", "design": {"dopant": "Mg", "codopant": "Y", "share": 50}, "added_cations_1e14_per_cm2": {"Mg": 3.63, "Y": 3.63}, "method": "Learned potentials made this structure. NEP89 quenched the two films, and PET-MAD relaxed them, and then, with every mass set to 25 u, melted the middle of the stack at 5000 K, held it at 3200 K for 4.5 ps, cooled it to 1400 K in 9 ps and then to 100 K, and relaxed it. r²SCAN at 500 eV (PAW, Γ point, dipole correction) then relaxed it for up to 12 steps, towards 0.12 eV/Å. Atoms tagged 0 stayed where the potentials put them, and those tagged 2 moved as one body. The undoped stacks' and crystalline oxides' values were calculated beforehand in the DFT code, with the same PAW files. A threshold shift is the vacuum step of a blank, which is the same stack with a layer of HfO₂, less this stack's.", "check_against_measurements": "This method missed its check: for six elements, differences between mean shifts were 0.32 V off, where 0.25 was allowed and predicting no change gives 0.44. That supports a large change's direction, and not its size. The other quantities are unchecked. Measured with Y alone, in other stacks: −0.14 V for 0.1 nm of its oxide, and −0.22 V for 0.7 nm (Zheng et al., IEEE Transactions on Electron Devices, 2022).", "limits": "There is no silicon channel, gate metal or fixed charge, and the layer was put at the interface by hand. The potentials have no explicit long-range electrostatics. PET-MAD's energies favour large dipoles more than r²SCAN's do, so it probably exaggerates differences between layers. The slab's free faces can set its gap. The melt's height is fixed by an assumed volume for each oxide, which the added thickness mostly repeats.", "note": "This is one small glass. Its step scatters from glass to glass by 0.6 to 1.2 V, depending on the layer, so only the mean of many is a prediction. A state's shares are as the DFT code divides it among the atoms, and another division would give other shares.", "zero_of_the_shifts": "The blank only adds HfO₂ to HfO₂, which should shift nothing, yet its vacuum step lies 0.26 ± 0.05 V from that of the stack with no layer, for an unknown cause. So the zero of these shifts is unsure by about that much, and those from the blank were mostly more negative than the measured ones.", "threshold_shift_of_all_cells_V": {"mean": -0.422, "standard_error": 0.072, "cells": 128, "mean_from_the_stack_with_no_layer": -0.158}, "r2SCAN": {"vacuum_step_hafnia_less_silica_eV": 0.068, "slab_gap_eV": 3.679, "highest_filled_state_shares": {"O": 0.95, "Si": 0.02, "Hf": 0.01, "Y": 0.01, "Mg": 0.01}, "lowest_empty_state_shares": {"O": 0.67, "Si": 0.24, "Hf": 0.01, "Y": 0.03, "Mg": 0.04}, "threshold_shift_V": -0.952, "largest_force_left_eV_per_angstrom": 0.425, "dopants": {"Mg": {"effective_coordination_number": 4.11, "oxygen_bond_angstrom": 2.02, "share_of_its_oxygens_on_Si": 0.67, "share_of_its_oxygens_on_Hf": 0.4}, "Y": {"effective_coordination_number": 4.83, "oxygen_bond_angstrom": 2.245, "share_of_its_oxygens_on_Si": 0.35, "share_of_its_oxygens_on_Hf": 0.7}}, "Si_O_Si_bridges": 43, "oxygens_on_one_Si": 10, "O_O_bonds": 0}, "structure_from_the_learned_potentials": {"cell_angstrom": [10.5, 10.5, 29.0], "elements": "O Si O O O O Si O O O Si O O Si O O Si Si Si O O Si O O O Si Si O Si O O O Si O O Si Si O O Si O Si O Si O O O O Si Si O O Si O O Si O O Si O O O O O O O Si O O O Si O O O Hf O O O O O Hf O O Hf O O Hf O O O Hf O O O Hf O O O Hf O Hf O O O O O O O O O O O Hf O O Hf Hf Hf O O Hf O O Hf Hf Hf Hf Hf Hf Hf O O O Hf Hf Hf O O O O O O Hf O O Y Mg Mg O Y Y Mg O O O O Mg O O O Y O", "tags": "010010001011001101110100101100110100100110001000000100100001011101101111112212221112112212212112212111222112122222112122222121222111111121111212111111111111111111", "positions_angstrom": [[7.891, 5.193, 6.529], [9.357, 1.797, 10.593], [6.822, 0.282, 8.259], [1.609, 0.13, 8.209], [1.858, 2.104, 10.387], [0.536, 1.276, 6.088], [8.693, 3.921, 7.193], [8.406, 7.182, 8.23], [3.477, 9.428, 11.976], [0.491, 7.145, 8.123], [9.107, 4.644, 10.282], [7.82, 1.887, 10.064], [2.058, 3.404, 5.579], [9.74, 7.282, 9.169], [9.843, 6.091, 10.294], [6.982, 8.743, 10.099], [4.563, 2.6, 8.468], [2.282, 8.34, 11.735], [9.072, 2.382, 14.802], [7.584, 4.882, 10.823], [5.439, 8.671, 7.962], [9.845, 9.409, 11.343], [3.94, 5.146, 5.44], [1.858, 6.798, 5.85], [2.288, 4.836, 9.654], [4.308, 0.776, 6.139], [7.187, 5.454, 12.356], [5.189, 8.114, 17.564], [6.03, 9.64, 9.113], [7.02, 7.79, 6.056], [6.118, 9.511, 12.459], [4.937, 1.303, 12.468], [7.302, 1.797, 8.525], [9.757, 8.744, 9.86], [4.41, 7.724, 5.694], [0.564, 7.515, 6.526], [7.081, 8.464, 11.7], [9.622, 7.086, 5.898], [4.414, 2.258, 5.39], [2.678, 3.542, 10.633], [9.55, 0.511, 11.547], [1.221, 1.483, 9.012], [6.127, 2.892, 8.565], [3.434, 6.524, 6.176], [5.865, 4.474, 12.517], [3.928, 3.719, 7.513], [5.436, 10.142, 5.782], [4.317, 1.161, 7.731], [8.194, 6.815, 6.65], [3.628, 3.622, 5.924], [8.135, 2.38, 7.241], [8.418, 5.488, 17.88], [0.884, 2.815, 6.508], [3.536, 6.479, 7.786], [10.136, 1.361, 9.244], [1.424, 10.497, 6.588], [8.848, 4.271, 8.754], [2.868, 0.084, 5.851], [5.616, 8.594, 6.345], [0.0, 2.754, 14.21], [0.703, 9.109, 6.269], [2.455, 3.543, 19.353], [2.948, 4.069, 12.093], [5.033, 10.382, 10.158], [10.112, 3.799, 6.42], [4.158, 2.975, 9.99], [3.25, 6.175, 9.412], [1.507, 2.741, 8.024], [4.621, 5.818, 10.216], [6.594, 6.955, 12.059], [4.824, 10.371, 11.821], [2.635, 7.443, 10.353], [3.194, 0.858, 15.259], [6.692, 2.98, 18.995], [10.074, 0.602, 22.08], [8.326, 9.986, 21.793], [10.097, 0.83, 20.042], [6.574, 9.664, 23.605], [8.325, 7.263, 21.601], [8.322, 2.013, 21.594], [8.389, 1.914, 19.448], [6.346, 10.298, 16.022], [4.946, 0.375, 18.087], [4.823, 8.517, 23.182], [8.473, 8.453, 17.868], [1.187, 5.723, 18.037], [1.323, 8.519, 23.186], [1.322, 4.74, 21.796], [8.327, 0.516, 18.016], [4.823, 9.987, 21.791], [8.323, 3.264, 23.18], [6.587, 5.875, 19.938], [8.324, 4.738, 21.794], [9.749, 3.336, 11.023], [5.056, 7.013, 19.344], [3.074, 1.972, 23.55], [3.078, 7.223, 23.558], [3.045, 0.962, 19.956], [6.573, 5.852, 22.085], [4.33, 2.826, 17.596], [10.114, 9.807, 17.445], [0.694, 8.744, 18.738], [4.821, 4.739, 21.794], [6.57, 7.224, 23.553], [6.572, 1.972, 23.548], [3.006, 6.056, 16.099], [4.82, 5.493, 17.878], [4.82, 7.264, 21.598], [4.634, 7.182, 14.166], [4.821, 2.013, 21.594], [10.07, 1.97, 23.553], [1.323, 9.988, 21.793], [3.073, 0.602, 22.079], [1.32, 7.266, 21.604], [9.928, 3.125, 18.791], [8.219, 6.971, 19.276], [8.325, 8.516, 23.184], [4.907, 6.804, 16.032], [3.072, 9.665, 23.606], [1.32, 2.015, 21.596], [4.822, 3.264, 23.18], [10.075, 9.663, 23.609], [10.071, 7.221, 23.562], [1.241, 7.089, 19.501], [10.073, 5.854, 22.088], [1.279, 1.9, 19.396], [1.322, 3.266, 23.182], [6.575, 0.601, 22.078], [3.072, 5.854, 22.086], [6.688, 9.748, 18.136], [10.229, 5.876, 15.685], [8.64, 3.559, 15.935], [6.567, 0.658, 19.963], [4.802, 1.196, 16.203], [2.912, 4.502, 17.696], [4.864, 1.866, 19.414], [6.572, 4.412, 23.608], [6.551, 5.771, 15.731], [6.602, 8.369, 19.624], [3.142, 6.463, 19.853], [5.736, 2.739, 15.393], [10.072, 4.411, 23.61], [10.169, 4.567, 17.276], [3.071, 4.412, 23.61], [0.943, 0.869, 17.669], [1.239, 1.584, 15.571], [8.401, 5.551, 15.177], [5.98, 2.62, 13.463], [9.38, 0.88, 15.543], [6.484, 4.056, 17.104], [4.027, 5.983, 12.547], [5.723, 4.21, 10.426], [0.872, 9.158, 11.765], [1.455, 3.508, 16.682], [0.461, 8.998, 15.873], [8.4, 5.38, 13.306], [7.687, 0.193, 14.736], [9.995, 6.274, 20.007], [8.633, 8.704, 12.204], [2.151, 7.26, 12.94], [1.314, 7.154, 15.158], [7.832, 1.952, 13.811]]}, "structure_after_r2SCAN": {"cell_angstrom": [10.5, 10.5, 29.0], "elements": "O Si O O O O Si O O O Si O O Si O O Si Si Si O O Si O O O Si Si O Si O O O Si O O Si Si O O Si O Si O Si O O O O Si Si O O Si O O Si O O Si O O O O O O O Si O O O Si O O O Hf O O O O O Hf O O Hf O O Hf O O O Hf O O O Hf O O O Hf O Hf O O O O O O O O O O O Hf O O Hf Hf Hf O O Hf O O Hf Hf Hf Hf Hf Hf Hf O O O Hf Hf Hf O O O O O O Hf O O Y Mg Mg O Y Y Mg O O O O Mg O O O Y O", "tags": "010010001011001101110100101100110100100110001000000100100001011101101111112212221112112212212112212111222112122222112122222121222111111121111212111111111111111111", "positions_angstrom": [[7.891, 5.193, 6.529], [9.345, 1.791, 10.633], [6.822, 0.282, 8.259], [1.609, 0.13, 8.209], [1.888, 2.05, 10.377], [0.536, 1.276, 6.088], [8.693, 3.921, 7.193], [8.406, 7.182, 8.23], [3.482, 9.241, 11.917], [0.491, 7.145, 8.123], [9.116, 4.643, 10.284], [7.818, 1.884, 10.059], [2.058, 3.404, 5.579], [9.74, 7.282, 9.169], [9.857, 6.091, 10.285], [6.983, 8.746, 10.089], [4.563, 2.6, 8.468], [2.239, 8.216, 11.686], [9.12, 1.956, 14.259], [7.591, 4.892, 10.789], [5.439, 8.671, 7.962], [9.84, 9.359, 11.342], [3.94, 5.146, 5.44], [1.858, 6.798, 5.85], [2.278, 4.776, 9.632], [4.308, 0.776, 6.139], [7.17, 5.418, 12.341], [5.064, 7.334, 17.314], [6.03, 9.64, 9.113], [7.02, 7.79, 6.056], [6.107, 9.498, 12.436], [4.76, 1.213, 12.396], [7.302, 1.797, 8.525], [9.767, 8.746, 9.836], [4.41, 7.724, 5.694], [0.564, 7.515, 6.526], [7.07, 8.425, 11.686], [9.622, 7.086, 5.898], [4.414, 2.258, 5.39], [2.682, 3.488, 10.619], [9.582, 0.45, 11.495], [1.221, 1.483, 9.012], [6.127, 2.892, 8.565], [3.434, 6.524, 6.176], [5.868, 4.39, 12.424], [3.928, 3.719, 7.513], [5.436, 10.142, 5.782], [4.317, 1.161, 7.731], [8.194, 6.815, 6.65], [3.628, 3.622, 5.924], [8.135, 2.38, 7.241], [8.261, 4.746, 17.433], [0.884, 2.815, 6.508], [3.536, 6.479, 7.786], [10.135, 1.405, 9.253], [1.424, 10.497, 6.588], [8.848, 4.271, 8.754], [2.868, 0.084, 5.851], [5.616, 8.594, 6.345], [0.12, 2.141, 13.765], [0.703, 9.109, 6.269], [2.471, 2.682, 18.913], [2.923, 3.986, 12.082], [4.98, 10.327, 10.124], [10.112, 3.799, 6.42], [4.17, 2.954, 9.985], [3.22, 6.13, 9.388], [1.507, 2.741, 8.024], [4.599, 5.776, 10.166], [6.573, 6.918, 12.008], [4.751, 10.276, 11.778], [2.561, 7.391, 10.263], [3.078, 0.089, 14.895], [6.608, 2.152, 18.636], [9.994, -0.275, 21.7], [8.246, 9.108, 21.413], [10.015, -0.065, 19.618], [6.494, 8.786, 23.225], [8.245, 6.385, 21.221], [8.241, 1.135, 21.214], [8.316, 1.108, 19.082], [6.246, 9.491, 15.737], [4.819, -0.446, 17.751], [4.743, 7.639, 22.802], [8.442, 7.67, 17.606], [1.24, 4.878, 17.673], [1.242, 7.641, 22.806], [1.242, 3.862, 21.416], [8.255, -0.253, 17.617], [4.743, 9.11, 21.41], [8.242, 2.386, 22.8], [6.509, 5.016, 19.567], [8.244, 3.86, 21.414], [9.755, 3.34, 11.022], [4.971, 6.169, 19.041], [2.994, 1.094, 23.169], [2.998, 6.345, 23.178], [2.956, 0.118, 19.576], [6.493, 4.974, 21.704], [4.311, 2.022, 17.138], [10.064, 9.056, 17.292], [0.782, 7.882, 18.331], [4.741, 3.861, 21.414], [6.49, 6.346, 23.173], [6.492, 1.094, 23.167], [2.97, 5.311, 15.567], [4.712, 4.68, 17.527], [4.739, 6.386, 21.218], [4.667, 6.945, 14.091], [4.741, 1.135, 21.214], [9.989, 1.093, 23.172], [1.242, 9.11, 21.413], [2.992, -0.275, 21.698], [1.24, 6.388, 21.223], [9.833, 2.36, 18.466], [8.127, 6.142, 18.94], [8.244, 7.638, 22.804], [4.822, 6.086, 15.777], [2.992, 8.787, 23.226], [1.239, 1.138, 21.216], [4.742, 2.386, 22.799], [9.995, 8.785, 23.229], [9.99, 6.343, 23.182], [1.187, 6.214, 19.148], [9.992, 4.976, 21.707], [1.22, 1.102, 19.047], [1.241, 2.388, 22.802], [6.495, -0.277, 21.698], [2.992, 4.976, 21.706], [6.606, 8.951, 17.798], [10.21, 5.348, 15.56], [8.711, 3.042, 15.492], [6.486, -0.178, 19.569], [4.688, 0.34, 15.872], [2.858, 3.637, 17.24], [4.774, 1.05, 19.038], [6.492, 3.534, 23.227], [6.354, 4.924, 15.313], [6.53, 7.53, 19.285], [3.067, 5.602, 19.544], [5.99, 1.691, 15.094], [9.992, 3.533, 23.23], [10.151, 3.78, 16.92], [2.991, 3.534, 23.229], [0.859, 0.136, 17.321], [1.049, 0.671, 15.145], [8.314, 5.119, 15.175], [6.005, 2.459, 13.258], [9.156, 0.457, 14.983], [6.441, 3.254, 16.761], [3.989, 5.856, 12.486], [5.754, 4.215, 10.362], [0.862, 9.08, 11.781], [1.321, 2.685, 16.302], [0.329, 8.526, 15.572], [8.402, 5.383, 13.27], [7.314, 0.08, 14.465], [9.921, 5.397, 19.59], [8.62, 8.638, 12.165], [2.111, 7.077, 12.826], [1.225, 6.628, 14.965], [7.877, 1.86, 13.198]]}, "run_times": ["melt and quench of 2 cells with the learned potential PET-MAD, 64 runs (162 atoms): 3,751 to 5,517 s each on 4 vCPUs (AMD EPYC).", "r²SCAN relaxation, 128 runs (162 atoms): 134 to 1,151 s each on 16 vCPUs (AMD EPYC, Intel Xeon).", "HSE06 single point, 4 runs (162 atoms): 426 to 586 s each on 16 vCPUs (AMD EPYC)."]}